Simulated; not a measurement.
{"formula": "Ag2In2Se3S", "space_group": "C2", "property": "refractive index and optical absorption", "method": {"name": "r²SCAN+rVV10 by independent particles, moved to HSE06's gap, without excitons, local fields, phonons or spin–orbit coupling", "program": "dft", "known_error": "In our tests on 54 crystals with direct gaps over 1.2 eV, it missed the refractive index measured below the gap by 3% on average, while Abbe numbers were about a quarter too high, and absorption near the edge was often only half the measured."}, "notes": ["The onsets share the error of HSE06's gap. In our tests on 80 compounds of Cu or Ag, HSE06 missed the measured gap by 0.35 eV on average, and was usually too narrow.", "The remaining notes are on the crystal's structure and ground state.", "r²SCAN+rVV10 puts Cu's and Ag's filled d levels too high, so such a compound's gap is typically 0.6 to 1.1 eV too narrow, and can close."], "caution": "Some of these results are doubtful; see the notes after them.", "values": {"refractive_index_at_long_wavelengths": 2.68, "electronic_permittivity": 7.16, "refractive_index_at_589_nm": 2.87, "refractive_index_at_589_nm_by_polarisation": {"at 7° from a": 2.77, "nearly perpendicular to the ab plane": 2.91, "along b": 2.93}, "birefringence_at_long_wavelengths": 0.037, "birefringence_at_589_nm": 0.157, "abbe_number": null, "onset_of_direct_absorption_at_1_per_μm_eV": 1.29, "onset_above_band_gap_eV": 0.11, "onset_of_direct_absorption_at_10_per_μm_eV": 2.53, "direct_absorption_at_589_nm_per_μm": 7.0, "efficiency_of_an_ideal_solar_cell_0.5_μm_thick_by_direct_absorption_percent": 30.2}, "structure": {"cell": {"a": 13.029, "b": 6.138, "c": 5.958, "beta": 117.5}, "sites": [["Ag", "4c", 0.111, 0, 0.8029], ["In", "4c", 0.1269, 0.5097, 0.3717], ["Se", "2a", 0, 0.7655, 0], ["Se", "4c", 0.2399, 0.239, 0.2353], ["S", "2b", 0, 0.2944, 0.5]], "relaxed_in": "r²SCAN+rVV10", "starting_structure": "a calculated one, made by putting other elements into a structure from the Materials Project or the Crystallography Open Database and relaxing it with the learned potential PET-OMat"}, "ground_state": {"method": "r²SCAN+rVV10", "program": "dft", "energy_above_hull_meV_per_atom": 2, "magnetic_order": "none"}, "notes_on_the_results": {"notes": ["Every transition is moved up by 0.57 eV, which makes the least direct gap 1.18 eV, as in HSE06. That is also its band gap.", "The transition across r²SCAN+rVV10's least direct gap, at Γ, is allowed: its Kane energy 2|p|²/m is 2.20 eV, as a mean over polarisations.", "Some polarisation reaches 1 per μm at 1.19 eV, and at 1.46 eV all of them do, a spread of 0.27 eV. The first polarisation lies at 15° from a and the last along b, 90° apart.", "Up to 8 eV, the mean ε₂, smoothed, has peaks of 5.4 at 3.2 eV, 5.4 at 4.0 eV and 8.2 at 6.9 eV.", "Light of 589 nm lies above the direct gap, so the index there is the real part of a complex one, which we haven't tested and which can change fast with the wavelength. The mean index rises by 0.0595 from 656 to 486 nm, for an Abbe number of 31.5, which doesn't count, since the crystal absorbs at or near those wavelengths.", "Sunlight (AM1.5G) offers 41.0 mA/cm² above the band gap of 1.18 eV, of which a film 500 nm thick on a mirror, with no reflection at its front, absorbs 37.1. With only the radiative loss of a perfect absorber with that gap, a film's efficiency would be 30.2%."]}, "run_times": {"this_property": ["HSE06 single point (8 atoms, 75 k-points): 72 s on 16 vCPUs (AMD EPYC).", "r²SCAN+rVV10 single point with independent-particle optics, 2 runs (8 atoms, 147 k-points): 41 s (1 k-point for the optics, 13 empty bands) and 14 min (39 empty bands) on 4 vCPUs (AMD EPYC).", "Together these used 80 vCPU-minutes."]}}